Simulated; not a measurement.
{"formula": "SrCaLa2Co", "space_group": "P4/mmm", "property": "relaxed structure and formation energy", "method": {"name": "r²SCAN", "program": "dft", "known_error": "On alloys and other crystals with few anions or none in our tests, it missed measured formation enthalpies by 0.05 eV per atom and volumes by 1.5% on average. Its competing phases and elements may have used any of our builds. Put on one zero, their energies agreed within 0.13 meV per atom in nine of ten, but about one magnetic run in fifty ended in another state."}, "notes": ["A learned potential took the relaxation's first steps, and DFT finished it. No distortion of lower symmetry was looked for, except any that an order of spins or orbitals brings, so the crystal may be unstable against one.", "The hull is built from a list of measured and predicted phases of these elements, in the same method. Most of those were relaxed by a learned potential and then loosely by DFT, which in a few left the potential's cell as it was.", "In our tests the cohesive energies of 22 transition metals missed by 0.4 eV per atom on average, and a compound carries its elements' errors in proportion.", "The states at the Fermi level are averaged over about 0.1 eV.", "Our list of phases has no other structure of this formula, so none was compared.", "r²SCAN puts the magnetic metals Cr, Fe and Co too low in energy beside many of their compounds, so one that has been made can seem unstable, most of all where that element is among its competing phases. In our tests, the formation energies of CoSb, Co₂P, Zr₂Co, HfCo₂, FeGe, FeSi and Cr₃Si lay about 0.1 to 0.2 eV per atom above measured ones, but those of Pt's alloys with Cr or Fe (CrPt₃, FePt, FePt₃ and Fe₃Pt) lay about as far below."], "values": {"formation_energy_eV_per_atom": 0.086, "energy_above_hull_meV_per_atom": 124, "cohesive_energy_eV_per_atom": 3.21, "band_gap_eV": 0.0, "states_at_fermi_level_per_eV_per_atom": 0.94, "unenhanced_sommerfeld_coefficient_mJ_per_K2_per_mol_of_atoms": 2.21, "density_g_per_cm3": 4.26, "volume_Å3_per_atom": 36.24, "magnetic_order": "none", "dimensions_of_bonding": 3, "is_polar": false, "nearest_neighbours_Å": {"La–Co": 2.69, "Sr–Co": 3.13, "Sr–Ca": 3.81}, "neighbours": {"Sr": "2 Co at 3.13 Å (180° apart) and 4 Ca at 3.81 Å", "Ca": "4 Sr at 3.81 Å and 8 La at 4.13 Å [cuboctahedron]", "La": "2 Co at 2.69 Å (180° apart), 4 La at 3.81 Å, 4 Sr at 4.13 Å and 4 Ca at 4.13 Å", "Co": "4 La at 2.69 Å and 2 Sr at 3.13 Å"}, "lowest_mixture_of_other_formulas": [{"formula": "La4Co", "space_group": "I4_1/amd", "share_of_atoms": 0.333, "formation_energy_eV_per_atom": -0.05, "structure_is_from": "Alexandria"}, {"formula": "Sr2Ca", "space_group": "P-3m1", "share_of_atoms": 0.3, "formation_energy_eV_per_atom": -0.01, "structure_is_from": "our own calculations"}, {"formula": "LaCo", "space_group": "P6_3/mmc", "share_of_atoms": 0.267, "formation_energy_eV_per_atom": -0.07, "structure_is_from": "our own calculations"}, {"formula": "Ca", "share_of_atoms": 0.1}], "energy_above_that_mixture_meV_per_atom": 124}, "structure": {"cell": {"a": 5.383, "c": 6.254}, "sites": [["Sr", "1a", 0, 0, 0], ["Ca", "1c", 0.5, 0.5, 0], ["La", "2e", 0, 0.5, 0.5], ["Co", "1b", 0, 0, 0.5]], "relaxed_in": "r²SCAN", "before_relaxation": {"source": "a calculated one from the Alexandria database", "space_group": "P4/mmm", "cell": {"a": 5.428, "c": 6.153}, "sites": [["Sr", "1a", 0, 0, 0], ["Ca", "1c", 0.5, 0.5, 0], ["La", "2e", 0, 0.5, 0.5], ["Co", "1b", 0, 0, 0.5]]}}, "notes_on_the_results": {"notes": ["The formation energy is relative to fcc Sr (ferromagnetic in r²SCAN, unlike the real metal; the moments lower that metal by about 8 meV per Sr atom), fcc Ca, double hcp La and ferromagnetic fcc Co (lower in r²SCAN than its usual form).", "No lower state came from starting with parallel or opposed spins."]}, "run_times": {"relaxation_and_ground_state": ["The learned potential PET-OMat, first guess at the structure, which DFT may not use (5 atoms): 9 s on 4 vCPUs (AMD EPYC).", "r²SCAN single point, 10 runs: from 8 s (5 atoms, 250 k-points, light settings) to 66 s (10 atoms, 5×5×5 k-mesh, spin-polarised, light settings) on 4 vCPUs (Intel Xeon), summing to 3.9 min.", "r²SCAN relaxation (5 atoms, 200 k-points, 5 steps): 18 s on 4 vCPUs (Intel Xeon).", "r²SCAN relaxation (5 atoms, 490 k-points, 4 steps): 6 s on 16 vCPUs (AMD EPYC).", "r²SCAN single point with band energies (5 atoms, 250 k-points, bands at 138 k-points): 21 s on 4 vCPUs (Intel Xeon).", "Together these used 20 vCPU-minutes."]}}